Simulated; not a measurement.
{"formula": "ErAu", "space_group": "Pm-3m", "property": "orbital make-up of the electronic states", "method": {"name": "r²SCAN, with Löwdin's projections of the states", "program": "our DFT code", "known_error": "In our tests on 61 crystals, our DFT code and VASP agreed within 0.05 eV on a centre and 1 point on a share nine times in ten, but another choice of orbitals often changes a share by 10 to 60% of itself, and typically moves a centre by 0.1 eV, or by 0.3 for an early metal's d and 0.7 for a metal's p."}, "notes": ["Our DFT code projects the states on free atoms' orbitals, made orthogonal by Löwdin's method, and our own script averages over energy, so counts and shares are approximate.", "A shell's centre is the mean energy of the middle 80% of its filled states, over all its element's atoms, and its marks are the means around their 10% and 90% points. Its count includes its share of the bonds, so a formally empty shell has one too.", "Energies are from the Fermi level, and states are counted down to −12 eV, or −17 for Er 5d. A shell may have gaps between its marks, so its centre is a mean and needn't be a level. Weight in a distant band can pull a mark far out, and the centre too.", "Densities of states are of both spins, and are converged to about 5%, except beside narrow peaks and in dips. Those at the Fermi level are averaged over about 0.1 eV, so beside a steep edge they take in its tail.", "The rest of the states lies in shells that aren't named, such as most elements' outer s, or in no orbital, as between the atoms. Most metals' empty p shells aren't projected on, so their neighbours' counts and shares take in part of that weight.", "The d shell of Er is wide enough to take in part of the neighbours' states, so its weight in the filled states and at the Fermi level can be too high.", "These states are calculated without spin–orbit coupling, which would split Au 5d.", "The remaining notes are on the crystal's structure and ground state.", "A real form can lie above another if it is made at high pressure or temperature. DFT can also misrank two forms, as r²SCAN puts rutile above anatase, and hcp Co above bcc.", "Er is calculated as trivalent, with its 4f electrons held in the core, so their moment and levels are left out. Its PAW file is pslibrary's, regenerated with an added f projector that was set by agreement with VASP.", "The ground state's values with spin–orbit coupling are our DFT code's without it, plus the changes that VASP finds in r²SCAN, since our DFT code can't add it with our PAW files that hold 4f electrons in the core."], "values": {"filled_shells": {"Er 5d": {"electrons_per_atom": 2.2, "centre_eV": -2.84, "lower_mark_eV": -5.9, "upper_mark_eV": -0.4}, "Au 5d": {"electrons_per_atom": 9.6, "centre_eV": -5.18, "lower_mark_eV": -5.9, "upper_mark_eV": -4.2}}, "states_at_the_fermi_level_per_eV_per_atom": 0.46, "mean_states_per_eV_per_atom_in_ranges_from_the_fermi_level": {"−1.5 to 0 eV": 0.53, "−0.3 to 0 eV": 0.45, "0 to 0.3 eV": 0.48, "0 to 1.5 eV": 0.72}, "shares_at_the_fermi_level_percent": {"Er 5d": 61, "Au 5d": 8, "the rest": 31}, "states_at_the_fermi_level_per_eV_per_atom_of_its_element": {"Er 5d": 0.56, "Au 5d": 0.073}}, "structure": {"cell": {"a": 3.537}, "sites": [["Er", "1a", 0, 0, 0], ["Au", "1b", 0.5, 0.5, 0.5]], "relaxed_in": "r²SCAN", "starting_structure": "a measured one from the Crystallography Open Database"}, "ground_state": {"method": "r²SCAN", "program": "our DFT code", "energy_above_hull_meV_per_atom": 32, "magnetic_order_without_4f_moments": "none"}, "notes_on_the_results": {"notes": ["Within 1.5 eV of the Fermi level the density of states, per eV and atom and averaged over about 0.1 eV, is highest (1.61) at +0.95 eV. It stays above half of that from +0.63 to +1.13 eV. Within 1.5 eV of the Fermi level it is lowest (0.22) at +1.30 eV.", "The remaining notes are on the crystal's structure and ground state.", "The crystal lies 32 meV per atom above another structure of this formula, one from the Materials Project in space group Cmcm."]}, "run_times": {"this_property": ["Our DFT code, r²SCAN single point with density of states (2 atoms, 10×10×10 k-mesh, 19×19×19 k-mesh for the density of states): 6 s on 4 vCPUs (AMD EPYC)."]}}